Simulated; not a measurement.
{"formula": "Ba6Pd2Ga", "space_group": "Fmmm", "property": "one free layer's structure and bands, and the energy to peel it off the crystal", "method": {"name": "r²SCAN+rVV10", "program": "dft", "known_error": "Layers with moments or a Hubbard U are all but untested against measurement, and in our tests of r²SCAN+rVV10 on others its exfoliation energies lay within the wide scatter of measurements for three crystals and 35% under the one measurement for a fourth, and of gapless layers only graphene has been compared, whose work function it put 0.3 eV too low."}, "notes": ["The layer's values leave out spin–orbit coupling.", "r²SCAN can give a metal moments that the real one lacks, so the layer's may be false, and so may the bands that it has with them.", "The layer was relaxed with about 14 Å of vacuum between its images, keeping its symmetry, and wasn't tested for distortions or unstable vibrations. Its cell is converged to about 0.3% by its stress, with any steps made between relaxations in fixed cells.", "The space group and the ground state are the bulk crystal's, as are the sizes of the errors in the later notes, though their warnings about the method hold for the layer too."], "caution": "Some of these results are doubtful; see the notes after them.", "values": {"exfoliation_energy_meV_per_Å2": 44.4, "exfoliation_energy_meV_per_atom": 233, "layer_band_gap_eV": 0.0, "layer_states_at_fermi_level_per_eV_per_atom": 0.6, "layer_work_function_eV": 2.89, "layer_magnetic_order": "ferromagnetic", "layer_net_moment_μB_per_formula_unit": 2.03, "layer_thickness_between_outermost_nuclei_Å": 3.8, "layer_strain_when_freed_percent": {"least": -1.0, "greatest": -0.2}, "layer_spacing_in_the_crystal_Å": 7.65, "shortest_contact_between_layers_Å": 4.76}, "structure": {"free_layer": {"layer_group_in_its_standard_setting": "cmmm", "cell": {"a": 5.598, "b": 8.8, "gamma": 108.54}, "columns": ["element", "x", "y", "height_Å", "moment_within_its_sphere_μB"], "atoms": [["Ba", 0.0, 0.0, -1.901, 0.04], ["Ba", 0.3283, 0.6566, -1.798, 0.06], ["Ba", 0.6717, 0.3434, -1.798, 0.06], ["Ba", 0.3283, 0.6566, 1.798, 0.06], ["Ba", 0.6717, 0.3434, 1.798, 0.06], ["Ba", 0.0, 0.0, 1.901, 0.04], ["Pd", 0.1569, 0.3138, 0.0, 0.02], ["Pd", 0.8431, 0.6862, 0.0, 0.02], ["Ga", 0.5, 0.0, 0.0, -0.13]], "relaxed_in": "r²SCAN+rVV10"}, "bulk_crystal": {"cell": {"a": 5.607, "b": 15.296, "c": 16.854}, "sites": [["Ba", "8h", 0, 0.3756, 0], ["Ba", "16m", 0, 0.1175, 0.1717], ["Pd", "8i", 0, 0, 0.3429], ["Ga", "4a", 0, 0, 0]], "relaxed_in": "r²SCAN+rVV10", "starting_structure": "a calculated one from the Alexandria database"}}, "ground_state": {"method": "r²SCAN+rVV10", "program": "dft", "energy_above_hull_meV_per_atom": 51, "magnetic_order": "ferrimagnetic", "kind_of_order_is_decided_in_this_method": false}, "notes_on_the_results": {"notes": ["Those differ slightly, which adds to the error of any difference between the runs, and can by itself fail a check.", "The free layer keeps the order of spins that it has within the crystal, though the crystal as a whole is ferrimagnetic, and no other was tried.", "The shortest contact between the crystal's layers is Ba–Ba, which may be partly a chemical bond, unlike those in the van der Waals crystals of our tests.", "The remaining notes are on the crystal's structure and ground state.", "The magnetic order is undecided, since the lowest states are too close to rank with confidence. DFT often gives a metal weak moments that the real one lacks, so this one's may not be real."]}, "run_times": {"this_property": ["r²SCAN+rVV10 single point, 5 runs (9 atoms, 900 k-points, spin-polarised): 2.0 to 3.9 min each on 16 vCPUs (AMD EPYC), summing to 14 min.", "r²SCAN+rVV10 single point, 3 runs (9 atoms, 100 k-points, spin-polarised, cell with vacuum): 99 s to 8.5 min each on 16 vCPUs, summing to 13 min.", "r²SCAN+rVV10 relaxation in a fixed cell, 4 runs (9 atoms, 100 k-points, spin-polarised, cell with vacuum): from 2.2 min (3 steps) to 3.5 min (4 steps) on 16 vCPUs (AMD EPYC), summing to 11 min.", "r²SCAN+rVV10 single point with band energies (9 atoms, 100 k-points, bands at 82 k-points, spin-polarised, cell with vacuum): 2.0 min on 16 vCPUs (AMD EPYC).", "Together these used 11 vCPU-hours."]}}